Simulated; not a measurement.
{"formula": "Hf2ZrZn9", "space_group": "R-3m", "property": "Bader charges", "method": {"name": "r²SCAN, with Bader's analysis of the density", "program": "our DFT code", "known_error": "In our tests on over 100 crystals, our DFT code's and VASP's mean charges of an element differed by 0.01 e in the median, and by about 0.3 e at most, in perchlorates, where our DFT code's match a calculation with all the electrons."}, "notes": ["Sites are numbered by element in the order of the structure's list, and are given only where an element's atoms differ by 0.05 e or more.", "A Bader charge is not an oxidation state: in a salt it's usually smaller, and in an alloy it also counts how the atoms share the space.", "Our own script averages the atoms' charges, and gives any maximum of the density on a bond between two like atoms of a non-metal or metalloid to those atoms.", "Electrons between the atoms, as in an electride, count as an atom's unless the density has a maximum there.", "The values leave out spin–orbit coupling."], "caution": "The crystal's structure or ground state is in some doubt; see the notes after the results.", "values": {"mean_charges_e": {"Hf": 1.23, "Zr": 1.35, "Zn": -0.42}, "charges_of_unlike_sites_e": {"Zn1": -0.43, "Zn2": -0.3, "Zn3": -0.46}, "mean_basin_volumes_Å3": {"Hf": 16.4, "Zr": 17.2, "Zn": 15.3}}, "structure": {"cell": {"a": 5.168, "c": 24.39}, "sites": [["Hf", "6c", 0, 0, 0.1412], ["Zr", "3a", 0, 0, 0], ["Zn", "3b", 0, 0, 0.5], ["Zn", "6c", 0, 0, 0.3348], ["Zn", "18h", 0.163, 0.837, 0.249]], "relaxed_in": "r²SCAN", "starting_structure": "a calculated one from the Alexandria database"}, "ground_state": {"method": "r²SCAN", "program": "our DFT code", "energy_above_hull_meV_per_atom": 5, "magnetic_order": "ferromagnetic"}, "notes_on_the_results": {"notes": ["The remaining notes are on the crystal's structure and ground state.", "DFT often gives a metal weak moments that the real one lacks, so this one's may not be real."]}, "run_times": {"this_property": ["Our DFT code, r²SCAN single point with Bader charges (12 atoms, 512 k-points, spin-polarised): 36 s on 16 vCPUs (AMD EPYC)."]}}